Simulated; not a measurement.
{"formula": "LaB2C2", "space_group": "P4/mbm", "property": "plasma frequency and Fermi velocity", "method": {"name": "r²SCAN", "program": "The DFT code and BoltzTraP2 26.3.1", "known_error": "In our tests on 28 metals, its plasma frequencies missed the measured ones by 13% in the median and were mostly too high, most of all in the magnets Fe and FeSn, at 1.7 and 2.6 times the measured."}, "notes": ["BoltzTraP2 interpolated the bands from 420 irreducible k-points. The sums over the Fermi surface are at 300 K, without spin–orbit coupling. The plasma frequency is Drude's, unscreened. All electrons are taken to have one mean free path λ, which isn't calculated. Correlations that make electrons heavier are left out."], "structure": {"cell": {"a": 5.389, "c": 4.004}, "sites": [["La", "2a", 0, 0, 0], ["B", "4h", 0.1378, 0.6378, 0.5], ["C", "4h", 0.339, 0.839, 0.5]], "relaxed_in": "r²SCAN", "starting_structure": "a measured one from the Crystallography Open Database"}, "values": {"plasma_frequency_eV": 4.71, "rms_fermi_velocity_1e5_m_per_s": 7.42, "resistivity_times_mean_free_path_1e-16_ohm_m2": 17.3, "lowest_plasma_frequency_eV": 3.59, "highest_plasma_frequency_eV": 5.18, "resistivity_times_mean_free_path_along_best_axis_1e-16_ohm_m2": 14.6, "resistivity_times_mean_free_path_along_worst_axis_1e-16_ohm_m2": 27.0}, "ground_state": {"method": "r²SCAN", "program": "dft", "energy_above_hull_meV_per_atom": 0, "magnetic_order": "none"}, "notes_on_the_results": {"notes": ["The plasma frequency is 5.18 eV in the ab plane and 3.59 along c, with a root mean square of 4.71.", "The resistivity times λ is 14.6 × 10⁻¹⁶ Ω m² in the ab plane and 27.0 along c, with a harmonic mean of 17.3."]}, "run_times": {"this_property": ["r²SCAN single point with band energies (10 atoms, 350 k-points, bands at 74 k-points): 6 s on 4 vCPUs (AMD EPYC).", "r²SCAN single point with band energies, 4 runs (10 atoms, 350 k-points): from 4 s (bands at 180 k-points) to 6 s (bands at 320 k-points) on 16 vCPUs, summing to 20 s.", "BoltzTraP2, band interpolation and Boltzmann transport, 3 runs (10 atoms, 3 bands): from 11 s (74 irreducible k-points) to 12 s (180 irreducible k-points) on 4 vCPUs (Intel Xeon), summing to 34 s.", "Together these used 8.0 vCPU-minutes."]}}